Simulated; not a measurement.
{"material": "Fm-3m Pt(111) on I4/mmm NbGa₃(101)", "family": "joints between two conductors", "design": {"substrate": "NbGa3", "film": "Pt", "fit": 1}, "method": "One abrupt interface between two stoichiometric slabs in vacuum, at 0 K, with the film strained to the substrate. Indices are on the axes of each space group's standard setting. Each crystal was relaxed beforehand in r²SCAN+rVV10 in VASP. The learned potential PET-MAD ranked its faces and endings, and with D3 chose the arrangement, and but for magnetic metals and some other magnets set the film's thinning and inner displacements and each slab's far face, which DFT holds as they are. r²SCAN+rVV10 in our DFT code (PAW, 480 eV, dipole correction) relaxed up to 6 Å on each side of the interface, and the same atoms of each slab alone, for up to three pairs of endings. The values are those of the pair with the highest work of separation less the cost of its two cuts, which is the potential's less what the bare slabs gain in DFT.", "check_against_measurements": {"summary": "The works were compared with published values for 30 pairs. The 6 pairs of solid elements, whose values rest on estimated surface energies, were 0.27 J/m² off (root mean square), but the 24 of a metal on a carbide, nitride or boride, mostly measured as liquid drops and then raised by 28% (the median by which the solid metals' calculated surface energies exceed their liquids' measured surface tensions), were 1.3 J/m² too high on average, and their differences hardly beat predicting none (1.15 against 1.26 J/m²). The work functions of 41 faces, nearly all of elements, were 0.31 eV off, and 0.11 eV too low on average. Works between other compounds, and the distance, are unchecked. About a fifth of the library was added after this comparison: most of its magnets, ordered alloys and semimetals, every crystal of over 24 atoms, and those with Pr, Nd or a noble gas.", "properties": {"work of separation": {"bar": "missed, with an error in a change of 1.18 J/m², against a bar of 0.45 and 1.44 for predicting no change", "least_change_taken_as_resolved": "1.45 J/m²"}, "contact potential": {"bar": "missed, with an error in a change of 0.41 eV, against a bar of 0.30 and 0.82 for predicting no change", "least_change_taken_as_resolved": "0.45 eV"}}}, "warnings": ["Nothing tests how far the two crystals would react in time, or whether this interface could be grown. Other faces, endings or oxygen contents can give very different values."], "substrate": {"formula": "NbGa3", "space_group": "I4/mmm", "lattice_lengths_A": [3.779, 3.779, 8.69], "face": "(101)", "cells_in_the_ending": 1, "outer_planes_before_relaxing": "Ga, Nb at 0.9 Å, Ga at 1.7 Å, Ga at 2.6 Å", "on_the_relaxed_bare_face": "each element's outermost atom lies at a depth of 0.0 Å for Ga and 0.9 Å for Nb", "bare_work_function_eV": 4.52}, "film": {"formula": "Pt", "space_group": "Fm-3m", "lattice_lengths_A": [3.935, 3.935, 3.935], "face": "(111)", "cells_in_the_ending": 1, "outer_planes_before_relaxing": "Pt, Pt at 2.3 Å", "note": "The lattice lengths are the unstrained crystal's, and the bare levels the strained film's.", "bare_work_function_eV": 5.84}, "fit": "8 cells of Pt(111) on 3 of NbGa₃(101), with [12-3] along [1-3-1], in 53.7 Å² and 96 atoms; the film is strained by +1.8% and −1.7% in the plane and +0.1% along its normal", "values": {"work_of_separation_J_per_m2": 4.3, "shortest_distance_across_A": 2.33, "contact_potential_eV": 1.32}, "standard_errors": {}, "definitions": {"work_of_separation_J_per_m2": "The energy to part the interface into two relaxed slabs, with the film still strained.", "shortest_distance_across_A": "The shortest distance between an atom of the substrate and one of the film.", "contact_potential_eV": "The film's work function less the substrate's, on the bare faces that join."}, "search": ["the learned potential PET-MAD, with D3's dispersion, relaxed 32 placings of 2 pairs of endings, and has a work of separation of 4.36 J/m² for this one", "NbGa₃ ends, before relaxing and in one cell of its face, in Ga, Nb at 0.9 Å, Ga at 1.7 Å, Ga at 2.6 Å"], "other_endings": ["in the same DFT with NbGa₃ ending in Ga, Ga at 0.9 Å, Nb at 1.7 Å, Ga at 2.6 Å, which ranks 0.57 J/m² behind: contact potential +1.60 eV and work of separation 3.70 J/m², with a bare work function of 4.25 eV for NbGa₃ and Pt–Ga nearest across (its joined cell's furthest atom, of Pt, moved 0.33 Å)"], "bonding": "shortest distance across 2.33 Å (Pt–Ga, the film's atom first); contacts within 1.17 times their covalent radii and 0.7 Å of both atoms' shortest: Pt–Ga 16.8 per nm² at 2.33–2.70 Å, Pt–Nb 13.0 per nm² at 2.71–2.99 Å", "structure": {"cell_A": [[5.668, 4.738, 0.0], [-5.668, 4.738, 0.0], [0.0, 0.0, 40.32]], "symbols": "Ga Ga Nb Ga Ga Ga Nb Ga Ga Ga Nb Ga Ga Ga Nb Ga Ga Ga Nb Ga Ga Ga Nb Ga Ga Ga Nb Ga Ga Ga Nb Ga Ga Ga Nb Ga Ga Ga Nb Ga Ga Ga Nb Ga Ga Ga Nb Ga Pt Pt Pt Pt Pt Pt Pt Pt Pt Pt Pt Pt Pt Pt Pt Pt Pt Pt Pt Pt Pt Pt Pt Pt Pt Pt Pt Pt Pt Pt Pt Pt Pt Pt Pt Pt Pt Pt Pt Pt Pt Pt Pt Pt Pt Pt Pt Pt", "substrate_atoms": 48, "positions_from_the_learned_potential_A": [[0.0, 8.45, 7.2], [1.89, 6.79, 7.84], [0.0, 4.94, 8.81], [0.0, 7.68, 9.74], [1.89, 5.69, 10.53], [-3.78, 3.71, 11.42], [-0.0, 6.46, 12.29], [-0.0, 9.21, 13.16], [1.89, 7.22, 14.02], [0.0, 5.22, 14.88], [0.0, 7.99, 15.74], [1.89, 6.01, 16.61], [-3.78, 4.01, 17.5], [-0.06, 6.7, 18.33], [-1.9, 4.75, 19.33], [1.9, 7.33, 19.81], [1.89, 3.71, 7.2], [-1.89, 6.79, 7.84], [-3.78, 4.94, 8.81], [1.89, 2.94, 9.74], [-1.89, 5.69, 10.53], [3.78, 3.71, 11.42], [1.89, 1.72, 12.29], [1.89, 4.47, 13.16], [-1.89, 7.22, 14.02], [-3.78, 5.22, 14.87], [1.89, 3.25, 15.76], [-1.89, 5.97, 16.6], [3.81, 4.04, 17.49], [1.89, 1.95, 18.28], [-5.65, 4.75, 19.33], [-2.0, 7.51, 19.88], [-1.88, 3.71, 7.2], [0.0, 2.05, 7.84], [3.78, 4.94, 8.81], [-1.89, 2.94, 9.74], [0.0, 0.95, 10.53], [-0.0, 3.71, 11.42], [-1.89, 1.72, 12.29], [-1.89, 4.47, 13.16], [-0.0, 2.48, 14.02], [3.77, 5.22, 14.88], [-1.89, 3.25, 15.74], [0.0, 1.23, 16.6], [-0.03, 4.05, 17.49], [-1.83, 1.96, 18.32], [1.89, 4.77, 19.19], [0.1, 2.77, 19.88], [-0.94, 5.17, 33.12], [0.47, 4.39, 30.84], [-2.37, 5.98, 28.59], [-0.94, 5.22, 26.34], [0.47, 4.45, 24.03], [0.48, 5.99, 21.54], [0.47, 2.8, 33.12], [1.89, 2.02, 30.84], [-0.95, 3.61, 28.59], [0.46, 2.85, 26.34], [1.88, 2.1, 24.08], [1.88, 3.65, 21.69], [-3.78, 5.17, 33.12], [-2.36, 4.39, 30.84], [0.47, 1.24, 28.59], [-3.79, 5.23, 26.36], [-2.38, 4.47, 24.11], [-2.32, 6.07, 21.81], [-2.36, 2.8, 33.12], [-0.95, 2.02, 30.84], [-3.78, 3.61, 28.59], [-2.38, 2.84, 26.34], [-1.01, 2.08, 24.07], [-1.05, 3.71, 21.8], [4.72, 5.17, 33.12], [-5.2, 4.39, 30.84], [3.3, 5.98, 28.59], [4.7, 5.22, 26.35], [-5.2, 4.47, 24.11], [0.41, 1.33, 21.82], [0.47, 7.54, 33.12], [1.89, 6.76, 30.84], [-0.95, 8.35, 28.59], [0.47, 7.58, 26.33], [1.88, 6.82, 23.97], [-3.79, 3.85, 21.77], [1.89, 5.17, 33.12], [3.3, 4.39, 30.84], [0.47, 5.98, 28.59], [1.88, 5.22, 26.31], [3.29, 4.45, 24.03], [3.27, 5.99, 21.55], [3.31, 2.8, 33.12], [-0.95, 6.76, 30.84], [1.88, 3.61, 28.59], [3.3, 2.85, 26.34], [-0.91, 6.82, 24.06], [-0.86, 8.45, 21.8]], "relaxed_positions_A": [[0.0, 8.45, 7.2], [1.89, 6.79, 7.84], [0.0, 4.94, 8.81], [0.0, 7.68, 9.74], [1.89, 5.69, 10.53], [-3.78, 3.71, 11.42], [0.0, 6.46, 12.29], [0.0, 9.21, 13.16], [1.89, 7.22, 14.02], [0.0, 5.22, 14.88], [-0.0, 7.97, 15.75], [1.89, 5.99, 16.61], [-3.78, 3.98, 17.53], [-0.06, 6.66, 18.36], [-1.9, 4.69, 19.36], [1.89, 7.31, 19.81], [1.89, 3.71, 7.2], [-1.89, 6.79, 7.84], [-3.78, 4.94, 8.81], [1.89, 2.94, 9.74], [-1.89, 5.69, 10.53], [3.78, 3.71, 11.42], [1.89, 1.72, 12.29], [1.89, 4.47, 13.16], [-1.89, 7.22, 14.02], [-3.78, 5.21, 14.88], [1.89, 3.23, 15.77], [-1.88, 5.98, 16.59], [3.8, 4.02, 17.51], [1.89, 1.91, 18.27], [-5.66, 4.68, 19.36], [-2.02, 7.47, 19.9], [-1.88, 3.71, 7.2], [0.0, 2.05, 7.84], [3.78, 4.94, 8.81], [-1.89, 2.94, 9.74], [0.0, 0.95, 10.53], [-0.0, 3.71, 11.42], [-1.89, 1.72, 12.29], [-1.89, 4.47, 13.16], [0.0, 2.48, 14.02], [3.77, 5.22, 14.88], [-1.89, 3.23, 15.75], [-0.0, 1.24, 16.59], [-0.02, 4.02, 17.51], [-1.83, 1.92, 18.36], [1.89, 4.72, 19.24], [0.12, 2.73, 19.9], [-0.95, 5.2, 33.09], [0.46, 4.42, 30.8], [-2.37, 6.01, 28.56], [-0.94, 5.23, 26.33], [0.47, 4.45, 24.03], [0.48, 5.98, 21.56], [0.47, 2.83, 33.09], [1.88, 2.05, 30.8], [-0.96, 3.64, 28.56], [0.45, 2.86, 26.32], [1.88, 2.1, 24.08], [1.88, 3.64, 21.72], [-3.78, 5.2, 33.09], [-2.37, 4.42, 30.8], [0.46, 1.27, 28.56], [-3.79, 5.23, 26.35], [-2.38, 4.46, 24.12], [-2.32, 6.03, 21.84], [-2.37, 2.83, 33.09], [-0.95, 2.05, 30.8], [-3.79, 3.64, 28.56], [-2.38, 2.85, 26.32], [-1.0, 2.08, 24.07], [-1.04, 3.67, 21.81], [4.72, 5.2, 33.09], [-5.2, 4.42, 30.8], [3.3, 6.01, 28.56], [4.7, 5.23, 26.33], [-5.2, 4.46, 24.12], [0.41, 1.29, 21.84], [0.47, 7.57, 33.09], [1.88, 6.78, 30.8], [-0.96, 8.38, 28.56], [0.47, 7.59, 26.32], [1.88, 6.82, 24.0], [-3.79, 3.8, 21.79], [1.88, 5.2, 33.09], [3.3, 4.42, 30.8], [0.46, 6.01, 28.56], [1.88, 5.23, 26.3], [3.29, 4.45, 24.04], [3.27, 5.98, 21.57], [3.3, 2.83, 33.09], [-0.95, 6.78, 30.8], [1.88, 3.64, 28.56], [3.3, 2.86, 26.32], [-0.91, 6.82, 24.07], [-0.87, 8.41, 21.81]], "largest_force_eV_per_A": 0.019}, "run_times": ["structure search with the learned potential PET-MAD and D3 (96 atoms): 188 s on 16 vCPUs (AMD EPYC).", "r²SCAN+rVV10 relaxation of a slab in our DFT code, 5 runs (48 to 96 atoms): 36 to 188 s each on 16 vCPUs (AMD EPYC).", "r²SCAN+rVV10 single point of a slab in our DFT code, 5 runs (48 to 96 atoms): 61 to 433 s each on 16 vCPUs (AMD EPYC)."]}